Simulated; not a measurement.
{"step": "AlCpCl* → AlCl* + (Cp)*", "abbreviations": {"Cp": "cyclopentadienyl, C5H5"}, "face": "CoAl(110)", "about": "Part of a network of reactions for the thermal atomic layer deposition of CoAl on itself. The slab was cut from the crystal at rev-vdW-DF2's lattice (a = 2.839 Å), and is 6.2 Å thick, with its lowest 50% of atoms held and Al and Co outermost. It's the face that NiAl and RhAl have lowest in rev-vdW-DF2, and its surface energy is 5% above that of CoAl's own lowest, (210), at the middle of the film's range of chemical potentials. In rev-vdW-DF2's tests of this slab with Cl, CO and an adatom, a finer k-mesh than the energies' moved an energy of adsorption by up to 0.02 eV (0.8%), a wider cell (where the site was the same) by 0.006 eV (0.3%), and more held layers by 0.04 eV (1.9%), where the percentages are of those energies' mean size. The clean slab has no moment in rev-vdW-DF2, but r²SCAN+rVV10 has a magnetic state that is 41 meV an atom lower, which isn't used.", "method": "Plane-wave PAW DFT in our DFT code. rev-vdW-DF2 made the structures and vibrations, from starts that learned potentials proposed, and r²SCAN+rVV10, optB88-vdW and RPBE are single points on those structures. optB88-vdW is close kin to rev-vdW-DF2, so their agreement shows little, and RPBE has no dispersion, so it binds large fragments too weakly. A star marks what is adsorbed. Each fragment is alone in its cell on a clean face, where a film that grows is crowded and rough. Energies are electronic, with no zero-point energy unless they say so. The slab is Al32Co32, with its lowest 32 atoms held, in a cell of 0.91 nm² by 22.5 Å, with a dipole correction. Its k-mesh is 2×2 shifted for structures and 3×3 shifted for energies, which are extrapolated from a Gaussian smearing of 0.2 eV. Each energy had a search for lower electronic states. rev-vdW-DF2's also tested for a magnet, and the other methods have spin only where it found one. Wavenumbers are with the slab held still, so by the reduced mass the stretch of a bond to one of its atoms is too low, by up to about half where that atom is much the lighter. Reactants and products are each at their lowest found, and apart, from runs that aren't among those timed here. Atoms count as bonded within 1.22 times the sum of their covalent radii plus 0.1 Å, and hollows of different stacking aren't told apart.", "search": "The learned potential PET-MAD began 32 scans, and refined the lowest, which it also tried at 24 other places. Another learned potential climbed from 32 copies of the lowest tops. DFT tried 3 of the lowest paths, and a lower one may exist. Moves between sites and conformers are taken to be faster than the step. One calculator jumped between all these structures, which is the likely cause of any warning on its trajectory's energy.", "known_errors": ["Against 15 barriers of small molecules on Ru, Rh, Ir and NiAl, derived from measurements (three are those of functionals that match molecular beams, one of them RPBE), the mean absolute error was 0.41 eV (46% of the mean size) in rev-vdW-DF2, 0.50 (55%) in r²SCAN+rVV10, 0.35 (39%) in optB88-vdW and 0.16 (18%) in RPBE. On average rev-vdW-DF2 put the 7 from the gas 0.56 eV (77%) too low, the 5 splittings on the surface 0.29 eV (31%) too low and the 3 recombinations 0.28 eV (22%) too high. In rev-vdW-DF2, 29 differences between them of over 0.2 eV (0.87 on average) were 58% off, and 86% had the right sign. So rev-vdW-DF2 missed our pass mark (0.2 eV and 25%, with differences under 50% off and 85% right in sign). RPBE met it. Trends between faces are barely tested. No measured case had a halogen, a precursor or a large ligand, or was on Mo or a silicide.", "In all 26 whole reactions that were checked against tabulated enthalpies (of metal halides, carbonyls and RuO₄), all four methods put the way from the gaseous precursor to the film too far uphill, by a mean 1.6 to 1.9 eV a molecule (47% to 57% of the mean size). Their spread doesn't show this error, and how it's shared among the steps is unknown.", "A random 162 steps were searched again on PET-MAD alone, about three times as hard and from another seed. In rev-vdW-DF2 its top was over 0.1 eV lower (about 14% of a typical barrier) in 24, and that much higher in 11. Only 10 of the lower ones were converged saddles that lead to the products, and those were at most 0.5 eV lower.", "As a test of the program alone, VASP made r²SCAN+rVV10 single points on the same structures for 1099 steps of smaller fragments without spin. Its barriers differed from our DFT code's by a mean 0.004 eV (0.6% of their mean size), and by at most 0.03."], "outcome": "The top is a saddle that was converged on DFT's forces, with a negative curvature along its mode. DFT relaxations from its two sides gave the structures before and after it. Those could stop at 0.05 eV/Å, so either may be a shelf and no true minimum.", "top_above_the_reactants_eV": {"rev-vdW-DF2": 0.44, "r²SCAN+rVV10": 0.59, "optB88-vdW": 0.38, "RPBE": 0.35, "range": "0.24 eV, 55% of their mean size (0.21 eV without RPBE)"}, "reaction_energy_eV": {"rev-vdW-DF2": 0.2, "r²SCAN+rVV10": 0.28, "optB88-vdW": 0.17, "RPBE": 0.1, "range": "0.18 eV, 96% of their mean size (0.11 eV without RPBE)", "signs": "agree"}, "rates": {"about": "By transition-state theory, at kT/h over the highest in free energy of the top and the two sides, with no tunnelling, diffusion or count of equivalent paths. Where two fragments meet, a constant is per site, and is to be multiplied by both coverages. The adsorbate's atoms vibrate harmonically on a rigid slab, with imaginary modes and those under 50 cm⁻¹ raised to that, which understates the entropy of what is loosely bound.", "°C": [200, 300, 400], "forward": {"rev-vdW-DF2_zero_point_change_to_the_top_eV": -0.02, "rev-vdW-DF2_prefactor_over_the_top_at_300_°C_per_s": "1.8e+13", "log10_rate_constant_per_s": {"rev-vdW-DF2": [8.7, 9.6, 10.2], "r²SCAN+rVV10": [7.1, 8.2, 9.0], "optB88-vdW": [9.4, 10.1, 10.6], "RPBE": [9.7, 10.4, 10.8], "range": [2.6, 2.2, 1.8], "range_without_RPBE": [2.3, 1.9, 1.6]}}, "backward": {"rev-vdW-DF2_zero_point_change_to_the_top_eV": -0.01, "rev-vdW-DF2_prefactor_over_the_top_at_300_°C_per_s": "5.0e+12", "log10_rate_constant_per_s": {"rev-vdW-DF2": [10.1, 10.6, 10.9], "r²SCAN+rVV10": [9.4, 10.0, 10.4], "optB88-vdW": [10.5, 10.9, 11.2], "RPBE": [10.1, 10.5, 10.9], "range": [1.1, 0.9, 0.8], "range_without_RPBE": [1.1, 0.9, 0.8]}}}, "in_rev-vdW-DF2": {"apart": {"AlCpCl*": "Al to 2 Al and 2 Co; C to 1 Co (×2); C to 1 Al; C to 1 Al and 1 Co (×2)", "AlCl*": "Al to 2 Al and 2 Co", "(Cp)*": "C to 1 Al; C to 1 Co (×2); C to 1 Al and 1 Co (×2)"}, "along_the_path": {"before": {"eV_against_the_top_on_the_structures_mesh": -0.43, "parting_Al1–C4_Å": 2.19, "bonded": "Al to 2 Al and 2 Co; C to 1 Co (×2); C to 1 Al; C to 1 Al and 1 Co (×2)"}, "top": {"eV_against_the_top_on_the_structures_mesh": 0.0, "parting_Al1–C4_Å": 2.47, "bonded": "Al to 2 Al and 2 Co; C to 1 Co (×2); C to 1 Al and 1 Co"}, "after": {"eV_against_the_top_on_the_structures_mesh": -0.17, "parting_Al1–C4_Å": 2.94, "bonded": "Al to 2 Al and 2 Co; C to 1 Co (×2); C to 1 Al and 1 Co"}}, "at_the_top": {"bonds_to_the_slab_Å": {"Al1–Co(s)": [2.35, 2.4], "Al1–Al(s)": [2.65, 2.81], "C6–Co(s)": [2.12], "C8–Co(s)": [2.12], "C8–Al(s)": [2.41], "C10–Co(s)": [2.13]}, "own_bonds_Å": {"Al1–C4": 2.47, "C2–C4": 1.41, "C4–C6": 1.48, "C6–C8": 1.46, "C2–C10": 1.43, "C8–C10": 1.49, "Al1–Cl12": 2.14}, "bader_charge_e": 0.04, "bader_charges_e": {"Al1": 1.65, "C2": -0.07, "C4": -0.36, "C6": -0.16, "C8": -0.31, "C10": -0.15, "Cl12": -0.82}, "work_function_eV": {"clean": 5.0, "with_it": 4.76}, "d_band_centre_of_the_bonded_atoms_when_clean_eV": -0.72, "largest_move_of_a_slab_atom_Å": 0.19, "wavenumbers_cm-1": "161i 47 72 108 114 141 163 181 222 279 309 514 551 569 655 724 770 804 813 875 891 936 948 1010 1030 1044 1212 1250 1271 1336 1382 2983 3030 3062 3075 3096", "structure_Å": "Al1 0.00 0.00 1.73; C2 -2.96 0.82 2.46; H3 -3.09 -0.20 2.82; C4 -1.75 1.55 2.50; H5 -1.01 1.38 3.29; C6 -2.04 2.93 2.03; H7 -1.50 3.77 2.45; C8 -3.48 3.01 1.80; H9 -4.05 3.86 2.20; C10 -4.04 1.64 1.98; H11 -5.05 1.48 2.37; Cl12 0.61 -0.66 3.67; Al(s) -1.58 1.05 -0.13; Al(s) 1.73 -1.29 -0.07; Co(s) 0.89 1.04 -0.19; Co(s) -0.75 -1.26 -0.18; Co(s) -2.44 3.33 -0.02; Al(s) -4.91 3.42 -0.10; Co(s) -4.05 1.04 -0.06"}}, "doubts": ["Some of these results are doubtful; see the notes after them."], "notes_on_the_results": {"doubts": ["AlCpCl* has a ring that lies on the slab, and holds its Al by only one carbon, so it's well on the way to splitting."]}, "run_times": ["a search for a fragment's poses with the learned potential PET-MAD (76 atoms): 711 s on 16 vCPUs (AMD EPYC).", "a search for a step's saddles with the learned potential PET-MAD (76 atoms): 860 s on 16 vCPUs (AMD EPYC).", "rev-vdW-DF2 search for a saddle and its ends in our DFT code, with the learned potential PET-MAD choosing the steps, 2 runs (76 atoms): 403 to 510 s each on 16 vCPUs (AMD EPYC).", "rev-vdW-DF2 relaxation of a slab in our DFT code (64 atoms): 17 s on 16 vCPUs (AMD EPYC).", "rev-vdW-DF2 single point on a slab in our DFT code, with a search for lower electronic states, 3 runs (64 to 76 atoms): 11 to 513 s each on 16 vCPUs (AMD EPYC).", "r²SCAN+rVV10 single point on a slab in our DFT code, with a search for lower electronic states, 2 runs (64 to 76 atoms): 62 to 133 s each on 16 vCPUs (AMD EPYC).", "optB88-vdW single point on a slab in our DFT code, with a search for lower electronic states, 2 runs (64 to 76 atoms): 23 to 49 s each on 16 vCPUs (AMD EPYC).", "RPBE single point on a slab in our DFT code, with a search for lower electronic states, 2 runs (64 to 76 atoms): 15 to 28 s each on 16 vCPUs (AMD EPYC).", "searches for saddles and their ends with a learned potential, and not DFT (76 atoms): 23 s on one shared H100.", "rev-vdW-DF2 force constants of an adsorbate by finite differences in our DFT code, 2 runs (76 atoms): 446 to 494 s each on 16 vCPUs (AMD EPYC)."]}